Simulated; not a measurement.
{"formula": "MnOF2", "space_group": "P2_1/c", "property": "effective masses", "method": {"name": "r²SCAN+U without spin–orbit coupling or phonons, as the bare bands' conductivity masses, averaged over each edge's carriers at 300 K", "program": "The DFT code and BoltzTraP2 26.3.1", "known_error": "We have no test on magnets or on bands as narrow as its electrons' and holes', whose masses depend strongly on the functional and the U, and whose real carriers often hop as small polarons."}, "notes": ["A carrier's mass is the harmonic mean over directions.", "The distance to the next band is the least at one k-point, among the states within 0.1 eV of the edge.", "The moments are held in their order, which a real crystal may have lost at 300 K. Another order, even of nearly the same energy, can halve or double a heavy mass.", "Values are capped at 50 mₑ. A heavier mass is only rough, and the interpolation's noise can make it far too light.", "These masses can depend strongly on the U, and with the same U two codes differed by a quarter in one of our tests. Real carriers in such a crystal may hop as small polarons, which are left out.", "Coordinates of k are in the reciprocal axes of the conventional cell.", "The remaining notes are on the crystal's structure and ground state.", "In our tests on five chlorides and bromides, the gap in r²SCAN with a U was up to 1.5 eV too narrow. We have tested no fluoride, whose gap may be several eV too narrow.", "r²SCAN+U can choose the wrong magnetic order, or give one to a crystal that really has none."], "caution": "Some of these results are doubtful; see the notes after them.", "values": {"electron_mass_mₑ": 4.3, "electron_masses_by_direction_mₑ": {"along a": 1.7, "along b": 11, "normal to the ab plane": "over 50"}, "electron_density_of_states_mass_mₑ": 8.2, "effective_density_of_conduction_states_at_300_K_per_cm3": 5.9e+20, "conduction_bottom_at": "zone-boundary point k = (0.5, 0, 0)", "distance_to_the_next_conduction_band_of_its_spin_eV": 0.05, "hole_mass_mₑ": 10, "hole_masses_by_direction_mₑ": {"at 13° from a": 6.2, "along b": 14, "at 13° from the normal to the ab plane": 19}, "hole_density_of_states_mass_mₑ": 13, "effective_density_of_valence_states_at_300_K_per_cm3": 1.2e+21, "valence_top_at": "zone-boundary point k = (0.5, 0.5, 0)", "distance_to_the_next_valence_band_of_its_spin_eV": 0.0}, "structure": {"cell": {"a": 7.673, "b": 4.806, "c": 5.823, "beta": 102.16}, "sites": [["Mn", "4e", 0.1776, 0.016, 0.3871], ["O", "4e", 0.4459, 0.5961, 1.0025], ["F", "4e", 0.0848, 0.6615, 0.1781], ["F", "4e", 0.2469, 0.1535, 0.097]], "relaxed_in": "r²SCAN+U (U = 1.7 eV on Mn)", "starting_structure": "a calculated one from the Alexandria database"}, "ground_state": {"method": "r²SCAN+U", "program": "dft", "energy_above_hull_meV_per_atom": 121, "magnetic_order": "antiferromagnetic"}, "notes_on_the_results": {"notes": ["Electrons, whose edge lies at the zone-boundary point k = (0.5, 0, 0): 1.69 mₑ along a, 11.3 along b and 86 normal to the ab plane, with a harmonic mean of 4.33. Their density-of-states mass, with all bands and valleys, is 8.20 mₑ. At the edge's own wavevector, the next band of its spin lies 0.21 eV higher. Among the states within 0.1 eV of the edge, that vertical distance falls to about 0.05 eV.", "HSE06 puts the valence top at zone-boundary point k = (0.5, 0, 0), so the holes' masses may differ from these.", "The gap of these bands, 1.19 eV, is well under HSE06's, 1.98, but HSE06 can overstate the gaps of such compounds, so either may be the nearer.", "The remaining notes are on the crystal's structure and ground state.", "The crystal holds O₂ or O₃ units that are hardly reduced. They gain from oxygen's fitted energy without having reacted, so it looks more stable than it is.", "Against the structure on which the magnetic orders were first compared, the lowest one's relaxation strains the crystal by up to 1.0%."]}, "run_times": {"this_property": ["r²SCAN+U single point with band energies (16 atoms, 200 k-points, bands at 122 k-points, spin-polarised): 3.2 min on 4 vCPUs (Intel Xeon).", "r²SCAN+U single point with band energies, 4 runs (16 atoms, 200 k-points, spin-polarised): from 30 s (bands at 308 k-points) to 2.0 min (bands at 320 k-points) on 16 vCPUs (Intel Xeon), summing to 3.7 min.", "BoltzTraP2, band interpolation and Boltzmann transport (16 atoms, 10 bands, 653 irreducible k-points): 20 s on 4 vCPUs (AMD EPYC).", "Together these used 73 vCPU-minutes."]}}